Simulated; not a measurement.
{"subject": "Diffusion of S in place of Al, with one Al vacancy, along the coincidence interface of IrAl(110) with O-terminated α-quartz SiO2(0001)", "series": ["Vacancies, alone or with a guest, diffusing along the coincidence interface of IrAl(110) with O-terminated α-quartz SiO2(0001), in which the moving element changes", "Diffusion of S in place of Al, with one Al vacancy, along interfaces of IrAl (CsCl type), in which the liner or cap changes"], "method": "Plane-wave PAW r²SCAN, at a cutoff of 570 eV, with no spin–orbit coupling, zero-point energy, tunnelling or entropy. The periodic cell has 228 sites and one defect, 8.5 Å from its images. Its size is fixed, as are the atoms at its second interface, 12.9 Å away through the IrAl and 11.5 Å on the other side. The perfect crystal's cell has 128 sites, and meshes that are about as dense. The perfect crystal's lowest form was also relaxed in r²SCAN in a cell of 432 sites. That changes its lowest energy by -0.10 eV in r²SCAN, and the segregation energies count from there. PBEsol and RPBE take r²SCAN's change. The perfect crystal's barriers are still the smaller cell's. A learned potential proposed the defect's forms and the hops between them, some of several atoms at once, from 4.5 Å into the IrAl, where heights are negative, to 1.0 Å beyond the interface. The guest wasn't tried on the sites of the SiO2 or inside that, where it may lie lower. An optimiser of ours then relaxed on r²SCAN's forces the forms that might be lowest, and the forms and saddles of the lowest routes, aiming at 0.03 eV/Å, on 3 k-points and with a Gaussian smearing of 0.25 eV. Those runs had no spin. It passed by those of the host's hops that the potential, corrected by the case's DFT results, put about 0.3 eV or more under their route's top. For some lesser hop it found only a path that stays under the route's top, and no saddle. Hops in which atoms pass from site to site in a ring round the cell, or that take an antisite about half its width from the rest of the defect, were left out. Each relaxed hop was traced from end to end, in steps that move no atom by more than about 1 Å, so a short one may have no points but its ends and its top. No frequencies were calculated. Each energy is a single point on 19 k-points, with a search for lower electronic states, extrapolated from a smearing of 0.15 eV. There the program solves a few k-points and interpolates to the rest, and the search's trials take a coarser mesh. The other methods are such single points on r²SCAN's deciding structures, on 19 k-points, scaled to their own volume of IrAl: PBEsol (510 eV, lengths × 0.9984) and RPBE (510 eV, lengths × 1.0128). Lengths, charges and moments are r²SCAN's. A route is a chain of hops that carries S on without end, at least partly along the named direction, and its migration barrier is its highest point over that defect's lowest form. A guest and its vacancy or extra atom travel together, within about half the cell's width, so routes on which they part are left out. Of the host's atoms only Al was sent from site to site, so forms and routes with antisites weren't sought, though any that turned up count. They could raise or lower the barrier. Each migration barrier counts from the lowest state in its own cell, so where the interface binds the mover it can have a higher one than the crystal and still carry more.", "known_errors": "In random cases without a gap, a second search, twice as hard and on another potential, changed the easiest direction's value by 0.03 eV on average (2% of the mean value), and by over 0.1 eV in 4 of 32, and the other direction's by 0.02 eV on average (1% of the mean value), and by over 0.1 eV in 3 of 32. In tests, mostly of metals' grain boundaries, a new search in a cell of about twice the area changed the easiest direction's value by 0.15 eV on average (8% of the mean value), and by over 0.1 eV in 7 of 12, and the other direction's by 0.13 eV on average (6% of the mean value), and by over 0.1 eV in 3 of 11. One ordered boundary or interface at 0 K isn't a real one, which is more disordered and has many routes. Perfect IrAl is barely stable against vacancies, and in r²SCAN slightly unstable. ", "lab_check": "This sort missed its lab check, of activation energies along wires' interfaces. Differences between liners or caps were off by 0.39 eV, or 128% of their measured size. Real liners and caps are often amorphous, and ours are crystals.", "clean_interface": {"method": "r²SCAN", "surface_cells_of_wire_and_partner": [10, 6], "angle_between_their_shortest_lattice_vectors_deg": 0.0, "wire_strain_percent": 0, "partner_principal_strains_percent": [1.4, -0.6], "wire_thickness_A": 12.9, "partner_thickness_A": 11.5, "wire_atoms_in_a_full_layer": 20, "wire_atoms_added_at_the_interface": 6, "wires_outer_layers": [{"atoms": 6, "spacing_from_the_partners_first_layer_A": 0.51}, {"atoms": 20, "spacing_from_the_partners_first_layer_A": 2.4}], "pairs_across_the_interface": {"Al-O": {"shortest_A": 1.7, "within_2.24_A": {"pairs_per_nm2": 14.2, "mean_A": 1.84}}, "Al-Si": {"shortest_A": 3.0}, "Ir-O": {"shortest_A": 3.05}, "Ir-Si": {"shortest_A": 4.02}}, "work_of_parting_one_layer_within_the_wire_J_m2": 3.75, "partner": "Every layer of it has distorted, by 0.19 to 1.0 Å.", "found_by": "learned potentials' searches over translations and the number of the wire's formula units, with the lowest forms relaxed in r²SCAN. The orientation and termination were chosen, and the interface was kept sharp.", "antisites": "The clean interface already has Ir on sites of the crystal's Al (1.3 to 1.4 Å from the plane). Sites here are named by their atoms in the clean cell. So a guest or vacancy in such an atom's place is really on the other sublattice, and its binding includes that antisite's removal, while the other element in its place restores the crystal's order."}, "doubts": ["Some of these results are doubtful; see the notes after them."], "in_the_perfect_crystal": [{"defect": "S in place of Al, with one Al vacancy", "searched": {"PET-MAD": {"starts": 20, "forms": 4, "paths": 5}, "r²SCAN": {"forms": 2, "paths": 2}}, "forms": [{"form": "A", "S": {"neighbours_A": {"Ir": [2.3, 2.3, 2.3, 2.3]}, "next_atom_beyond_those_A": 3.06, "Voronoi_volume_A3": 14.8, "from_the_nearest_Al_site_A": 0.66, "Bader_charge_e": -0.29}, "emptiest_Al_site_before_it_was_emptied": {"neighbours_A": {"Ir": [2.59, 2.59, 2.59, 2.59, 2.59, 2.59, 2.59, 2.59], "Al": [2.99, 2.99, 2.99, 2.99, 2.99, 2.99]}, "next_atom_beyond_those_A": 4.23, "Voronoi_volume_A3": 13.4}, "nearest_atom_to_that_site_now_A": 2.33, "S_to_that_A": 2.33, "over_the_lowest_form_eV": {"r²SCAN": 0.0}}, {"form": "B", "S": {"neighbours_A": {"Ir": [2.33, 2.33, 2.4, 2.4, 2.88, 2.88], "Al": [2.64]}, "next_atom_beyond_those_A": 2.96, "Voronoi_volume_A3": 13.5, "from_the_nearest_Al_site_A": 0.46, "Bader_charge_e": -0.36}, "emptiest_Al_site_before_it_was_emptied": {"neighbours_A": {"Ir": [2.59, 2.59, 2.59, 2.59, 2.59, 2.59, 2.59, 2.59], "Al": [2.99, 2.99, 2.99, 2.99, 2.99, 2.99]}, "next_atom_beyond_those_A": 4.23, "Voronoi_volume_A3": 13.4}, "nearest_atom_to_that_site_now_A": 2.6, "S_to_that_A": 3.88, "over_the_lowest_form_eV": {"r²SCAN": 0.79}}], "main_hops": [{"hop": 1, "between_forms": ["A", "A"], "atoms_that_move_A": [["S", 1.67]], "S_at_the_top": {"neighbours_A": {"Ir": [2.22, 2.22, 2.33, 2.33]}, "next_atom_beyond_those_A": 3.06, "Voronoi_volume_A3": 16.9, "Bader_charge_e": -0.49}, "top_over_its_two_ends_eV": {"r²SCAN": [0.52, 0.52]}, "top_over_the_lowest_form_eV": {"r²SCAN": 0.52}}, {"hop": 2, "between_forms": ["A", "B"], "atoms_that_move_A": [["Al", 2.89]], "Al_at_the_top": {"neighbours_A": {"Ir": [2.34, 2.34, 2.36, 2.36], "S": [2.43]}, "next_atom_beyond_those_A": 3.27, "Voronoi_volume_A3": 16.8, "Bader_charge_e": 2.23}, "top_over_its_two_ends_eV": {"r²SCAN": [2.1, 1.31]}, "top_over_the_lowest_form_eV": {"r²SCAN": 2.1}}], "lowest_route_in_any_direction": {"hops_in_a_repeat": 5, "repeat_A": 2.99, "highest_hop": 2, "migration_barrier_eV": {"r²SCAN": 2.1, "PBEsol": 2.14, "RPBE": 1.9}}}], "at_the_interface": [{"defect": "S in place of Al, with one Al vacancy", "searched": {"PET-MAD": {"starts": 292, "forms": 400, "paths": 479}, "r²SCAN": {"forms": 105, "paths": 35, "further_tops_looked_at": 37}}, "forms": [{"form": "A", "S": {"height_A": -1.71, "neighbours_A": {"Ir": [2.26, 2.44, 2.46, 2.47, 2.48]}, "next_atom_beyond_those_A": 2.9, "Voronoi_volume_A3": 17.3, "from_the_nearest_Al_site_A": 0.27, "Bader_charge_e": -0.43}, "emptiest_Al_site_before_it_was_emptied": {"height_A": -3.76, "neighbours_A": {"Ir": [2.5, 2.56, 2.56, 2.57, 2.58, 2.59, 2.6, 2.6]}, "next_atom_beyond_those_A": 2.93, "Voronoi_volume_A3": 13.3}, "nearest_atom_to_that_site_now_A": 2.32, "S_to_that_A": 2.79, "over_the_lowest_form_eV": {"r²SCAN": 0.0}}, {"form": "B", "S": {"height_A": -1.52, "neighbours_A": {"Ir": [2.22, 2.4, 2.42, 2.42]}, "next_atom_beyond_those_A": 2.97, "Voronoi_volume_A3": 17.7, "from_the_nearest_Al_site_A": 0.51, "Bader_charge_e": -0.42, "moment_muB": -0.0}, "emptiest_Al_site_before_it_was_emptied": {"height_A": -3.73, "neighbours_A": {"Ir": [2.52, 2.54, 2.58, 2.58, 2.59, 2.6, 2.6, 2.61]}, "next_atom_beyond_those_A": 2.93, "Voronoi_volume_A3": 13.4}, "nearest_atom_to_that_site_now_A": 2.31, "S_to_that_A": 2.9, "over_the_lowest_form_eV": {"r²SCAN": 0.25}}, {"form": "C", "S": {"height_A": -1.2, "neighbours_A": {"Al": [2.28], "Ir": [2.29, 2.3, 2.5]}, "next_atom_beyond_those_A": 2.86, "Voronoi_volume_A3": 18.8, "from_the_nearest_Al_site_A": 1.46, "Bader_charge_e": -0.82, "moment_muB": 0.0}, "emptiest_Al_site_before_it_was_emptied": {"height_A": -3.67, "neighbours_A": {"Ir": [2.48, 2.56, 2.56, 2.59, 2.59, 2.61, 2.62, 2.64, 3.2], "Al": [2.95, 2.97, 2.99, 3.02]}, "next_atom_beyond_those_A": 3.59, "Voronoi_volume_A3": 13.6}, "nearest_atom_to_that_site_now_A": 2.21, "S_to_that_A": 5.55, "over_the_lowest_form_eV": {"r²SCAN": 0.82}}, {"form": "D", "S": {"height_A": -1.77, "neighbours_A": {"Ir": [2.24, 2.35, 2.39, 2.39, 2.48]}, "next_atom_beyond_those_A": 3.09, "Voronoi_volume_A3": 15.7, "from_the_nearest_Al_site_A": 1.01, "Bader_charge_e": -0.35, "moment_muB": -0.0}, "emptiest_Al_site_before_it_was_emptied": {"height_A": -3.69, "neighbours_A": {"Ir": [2.54, 2.55, 2.58, 2.58, 2.58, 2.59, 2.61, 2.61]}, "next_atom_beyond_those_A": 2.94, "Voronoi_volume_A3": 13.5}, "nearest_atom_to_that_site_now_A": 2.43, "S_to_that_A": 2.56, "over_the_lowest_form_eV": {"r²SCAN": 0.91}}, {"form": "E", "S": {"height_A": -1.12, "neighbours_A": {"Ir": [2.23, 2.26, 2.6], "Al": [2.48]}, "next_atom_beyond_those_A": 2.98, "Voronoi_volume_A3": 17.7, "from_the_nearest_Al_site_A": 1.43, "Bader_charge_e": -0.57, "moment_muB": 0.0}, "emptiest_Al_site_before_it_was_emptied": {"height_A": -3.64, "neighbours_A": {"Ir": [2.53, 2.54, 2.58, 2.59, 2.59, 2.6, 2.63, 2.64]}, "next_atom_beyond_those_A": 2.95, "Voronoi_volume_A3": 13.6}, "nearest_atom_to_that_site_now_A": 1.88, "S_to_that_A": 3.65, "over_the_lowest_form_eV": {"r²SCAN": 1.41}}], "main_hops": [{"hop": 1, "between_forms": ["C", "B"], "atoms_that_move_A": [["Al", 2.92], ["S", 1.1]], "S_at_the_top": {"height_A": -1.24, "neighbours_A": {"Ir": [2.24, 2.29, 2.31]}, "next_atom_beyond_those_A": 2.57, "Voronoi_volume_A3": 17.1, "Bader_charge_e": -0.47, "moment_muB": -0.0}, "top_over_its_two_ends_eV": {"r²SCAN": [2.13, 2.7]}, "top_over_the_lowest_form_eV": {"r²SCAN": 2.95}}, {"hop": 2, "between_forms": ["one that isn't listed", "one that isn't listed"], "atoms_that_move_A": [["Al", 2.18]], "Al_at_the_top": {"height_A": -0.35, "neighbours_A": {"O": [1.84]}, "next_atom_beyond_those_A": 2.4, "Voronoi_volume_A3": 16.9, "Bader_charge_e": 2.19}, "top_over_the_lowest_form_eV": {"r²SCAN": 3.41}}, {"hop": 3, "between_forms": ["D", "E"], "atoms_that_move_A": [["Al", 3.02], ["S", 1.25]], "S_at_the_top": {"height_A": -1.46, "neighbours_A": {"Ir": [2.21, 2.39, 2.42]}, "next_atom_beyond_those_A": 2.7, "Voronoi_volume_A3": 17.1, "Bader_charge_e": -0.36}, "top_over_its_two_ends_eV": {"r²SCAN": [2.64, 2.14]}, "top_over_the_lowest_form_eV": {"r²SCAN": 3.55}}], "lowest_route_along_[001]": {"hops_in_a_repeat": 39, "repeat_A": {"[001]": 14.97, "[1-10]": 8.47}, "highest_hop": 3, "migration_barrier_eV": {"r²SCAN": 3.55, "PBEsol": 3.75, "RPBE": 3.17}}, "lowest_route_along_[1-10]": {"hops_in_a_repeat": 20, "repeat_A": {"[001]": 0.0, "[1-10]": 8.47}, "highest_hop": 1, "migration_barrier_eV": {"r²SCAN": 2.95, "PBEsol": 3.04, "RPBE": 2.7}}}], "result": {"in the perfect crystal": {"migration_barrier_eV": {"r²SCAN": 2.1, "PBEsol": 2.14, "RPBE": 1.9}}, "along [001]": {"migration_barrier_eV": {"r²SCAN": 3.55, "PBEsol": 3.75, "RPBE": 3.17}}, "along [1-10]": {"migration_barrier_eV": {"r²SCAN": 2.95, "PBEsol": 3.04, "RPBE": 2.7}}, "easiest_top_over_the_lowest_state_in_the_perfect_crystal_eV": {"r²SCAN": 2.1, "PBEsol": 2.32, "RPBE": 2.03}, "easiest_direction_less_the_perfect_crystal_eV": {"r²SCAN": 0.86, "PBEsol": 0.9, "RPBE": 0.81}, "with_the_segregation_energy_counted": {"about": "That difference plus the segregation energy is the change in the activation energy of the flux that this defect carries, while it's dilute and in equilibrium with the perfect crystal. A strongly bound one soon fills its sites, and then gains less. Another defect may carry more.", "easiest_direction_less_the_perfect_crystal_eV": {"r²SCAN": 0.0, "PBEsol": 0.18, "RPBE": 0.14}, "agreement": "In PBEsol and RPBE that flux has a higher activation energy along the interface. In r²SCAN the difference is within 0.05 eV of zero. They span 0.18 eV, or 100% of the largest."}, "log10_rates": {"about": "The common logarithm of (kT/h) exp(−E/kT), per second, with that migration barrier as E. The prefactor is assumed, and entropies and correlation are left out, so it may be off by a few powers of ten. It's for a defect that is already there.", "at_100_C": {"easiest direction": {"r²SCAN": -27.0, "PBEsol": -28.2, "RPBE": -23.6, "spread": 4.6}, "perfect crystal": {"r²SCAN": -15.5, "PBEsol": -16.0, "RPBE": -12.8, "spread": 3.2}}, "at_400_C": {"easiest direction": {"r²SCAN": -8.9, "PBEsol": -9.6, "RPBE": -7.1, "spread": 2.5}, "perfect crystal": {"r²SCAN": -2.6, "PBEsol": -2.9, "RPBE": -1.1, "spread": 1.8}}}}, "structures": {"of": "S in place of Al, with one Al vacancy, at the interface, relaxed in r²SCAN", "cell_A": [[0.0, 8.4671, 0.0], [-14.9678, 0.0, 0.0], [-0.5509, -0.9643, 24.3807]], "interface_at_z_A": 12.19, "symbols": "Ir Ir Ir Ir Ir Ir Ir Ir Ir Ir Si Si Si Si Si Si O O O O O O O O O O O O Al Al Al Al Al Al Al Al Al Al Ir Ir Ir Ir Ir Ir Ir Ir Ir Ir Ir Ir Ir Ir Ir Ir Ir Ir Ir Ir Ir Ir Ir Ir Ir Ir Ir Ir Ir Ir Ir Ir Ir Ir Ir Ir Ir Ir Ir Ir Ir Ir Ir Ir Ir Ir Ir Ir Ir Ir O O O O O O O O O O O O Si Si Si Si Si Si O O O O O O O O O O O O Si Si Si Si Si Si O O O O O O O O O O O O Si Si Si Si Si Si O O O O O O O O O O O O Si Si Si Si Si Si O O O O O O O O O O O O Ir Ir Ir Al Al Al Al Al Al Al Al Al Al Al Al Al Al Al Al Al Al Al Al Al Al Al Al Al Al Al Al Al Al Al Al Al Al Al Al Al Al Al Al Al Al Al Al Al Al Al Al Al Al Al S", "lowest_form_A": [[3.05, -0.23, 0.2], [3.31, -4.6, 0.14], [6.31, -0.38, 0.15], [6.32, -4.42, 0.19], [9.28, -0.2, 0.21], [9.23, -4.55, 0.22], [12.12, -0.31, 0.22], [12.22, -4.42, 0.24], [0.27, -0.23, 0.21], [0.08, -4.5, 0.21], [0.24, -2.73, 21.72], [5.24, -2.66, 21.55], [10.26, -2.48, 21.78], [2.75, -6.89, 21.5], [7.68, -6.74, 21.75], [12.79, -6.76, 21.79], [1.25, -2.55, 22.99], [6.49, -2.48, 22.59], [11.62, -2.32, 22.66], [3.7, -6.8, 22.83], [9.06, -6.65, 22.62], [14.03, -6.82, 22.89], [3.99, -3.16, 22.41], [9.15, -2.93, 22.92], [13.97, -3.56, 22.31], [6.5, -6.99, 22.83], [11.67, -7.21, 22.92], [1.38, -7.52, 21.98], [4.18, -7.83, 24.22], [4.09, -3.41, 24.14], [7.1, -7.71, 24.37], [7.38, -3.42, 23.81], [10.08, -7.59, 23.8], [10.66, -2.52, 0.08], [13.04, -7.75, 24.34], [12.87, -3.31, 23.64], [0.79, -7.56, 23.6], [1.73, -2.67, 0.03], [3.23, -6.79, 2.18], [3.21, -2.56, 2.16], [6.19, -6.8, 2.15], [6.18, -2.55, 2.19], [9.18, -6.78, 2.21], [9.18, -2.55, 2.2], [12.18, -6.79, 2.19], [12.2, -2.53, 2.24], [0.2, -6.75, 2.2], [0.23, -2.56, 2.2], [3.21, -4.67, 4.28], [3.22, -0.44, 4.28], [6.19, -4.7, 4.29], [6.18, -0.42, 4.28], [9.18, -4.67, 4.31], [9.18, -0.44, 4.31], [12.18, -4.66, 4.3], [12.2, -0.43, 4.31], [0.23, -4.67, 4.31], [0.21, -0.42, 4.31], [3.21, -2.55, 6.38], [3.22, -6.78, 6.36], [6.19, -2.57, 6.38], [6.18, -6.79, 6.36], [9.19, -2.56, 6.37], [9.19, -6.8, 6.37], [12.19, -2.56, 6.36], [12.19, -6.78, 6.36], [0.21, -2.53, 6.38], [0.22, -6.79, 6.39], [3.2, -0.42, 8.51], [3.23, -4.66, 8.45], [6.16, -0.47, 8.45], [6.15, -4.69, 8.54], [9.18, -0.46, 8.46], [9.22, -4.68, 8.47], [12.18, -0.42, 8.48], [12.17, -4.65, 8.43], [0.24, -0.42, 8.54], [0.18, -4.63, 8.48], [3.34, -6.53, 10.58], [3.36, -2.55, 10.32], [6.26, -6.82, 10.5], [6.09, -2.48, 10.45], [9.23, -6.85, 10.46], [9.2, -2.62, 10.53], [12.17, -6.97, 10.62], [12.16, -2.35, 10.56], [0.2, -6.75, 10.48], [0.17, -2.5, 10.58], [1.87, -4.15, 12.9], [7.39, -4.26, 12.92], [12.76, -4.8, 13.83], [4.63, -8.51, 12.97], [10.14, -8.47, 13.08], [13.89, -8.14, 13.13], [2.81, -1.74, 13.88], [8.06, -1.56, 13.78], [12.94, -1.96, 13.95], [5.5, -5.87, 13.93], [10.49, -6.02, 14.16], [0.28, -5.96, 13.95], [3.82, -0.58, 14.31], [9.13, -8.96, 14.31], [13.61, -0.61, 14.48], [6.56, -4.74, 14.3], [11.49, -5.0, 14.86], [1.28, -4.79, 14.33], [0.5, -3.54, 15.01], [5.81, -3.43, 14.84], [10.73, -3.61, 15.16], [3.04, -7.78, 14.94], [8.31, -7.7, 14.88], [12.71, -8.06, 15.37], [4.94, -1.05, 15.39], [10.04, -1.1, 15.5], [-0.08, -1.02, 15.4], [7.63, -5.23, 15.4], [12.15, -5.57, 16.2], [2.43, -5.3, 15.35], [0.41, -2.39, 16.14], [5.49, -2.41, 16.06], [10.48, -2.45, 16.25], [2.9, -6.67, 16.1], [8.06, -6.65, 16.07], [12.74, -7.02, 16.61], [1.84, -2.17, 16.84], [6.84, -2.14, 16.91], [11.83, -2.17, 17.06], [4.33, -6.46, 16.83], [9.4, -6.44, 16.95], [14.22, -6.8, 17.15], [4.36, -3.01, 17.05], [9.34, -2.89, 17.31], [14.33, -2.88, 17.28], [6.87, -7.17, 17.03], [11.73, -7.56, 17.76], [1.84, -7.16, 17.22], [2.98, -2.72, 17.85], [7.89, -2.72, 17.99], [12.95, -2.66, 18.1], [5.48, -7.01, 17.82], [10.29, -6.97, 18.19], [0.51, -7.01, 18.13], [2.54, -4.12, 18.53], [7.44, -4.17, 18.53], [12.47, -4.0, 18.88], [5.1, -8.45, 18.46], [9.54, -8.2, 18.88], [0.22, -8.33, 19.02], [3.17, -1.62, 19.01], [7.95, -1.74, 19.28], [13.14, -1.51, 19.21], [5.64, -5.98, 19.06], [10.5, -5.76, 19.24], [0.62, -5.76, 19.14], [4.17, -9.01, 19.66], [8.73, -9.0, 20.0], [14.08, -8.96, 20.01], [6.53, -4.81, 19.71], [11.47, -4.68, 19.94], [1.67, -4.69, 19.76], [0.87, -3.48, 20.44], [5.57, -3.7, 20.35], [10.49, -3.59, 20.64], [3.37, -7.78, 20.3], [7.72, -8.01, 20.75], [13.09, -7.83, 20.64], [5.03, -1.22, 20.84], [9.79, -1.1, 21.09], [-0.19, -1.25, 21.24], [7.48, -5.39, 20.89], [12.34, -5.4, 21.1], [2.59, -5.4, 20.87], [13.54, -4.66, 10.88], [1.82, -8.78, 10.81], [10.87, -4.66, 10.92], [4.73, -4.67, 2.14], [4.7, -0.45, 2.08], [7.7, -4.66, 2.18], [7.7, -0.46, 2.17], [10.7, -4.69, 2.2], [10.69, -0.43, 2.22], [13.67, -4.65, 2.23], [13.7, -0.45, 2.15], [1.73, -4.7, 2.1], [1.7, -0.43, 2.22], [4.71, -2.55, 4.26], [4.68, -6.78, 4.24], [7.66, -2.55, 4.29], [7.69, -6.79, 4.25], [10.68, -2.54, 4.26], [10.69, -6.78, 4.26], [13.7, -2.54, 4.27], [13.69, -6.78, 4.25], [1.72, -2.55, 4.27], [1.72, -6.77, 4.25], [4.69, -0.48, 6.43], [4.7, -4.63, 6.44], [7.67, -0.45, 6.42], [7.69, -4.67, 6.44], [10.7, -0.44, 6.42], [10.67, -4.67, 6.41], [13.69, -0.42, 6.46], [13.7, -4.66, 6.41], [1.72, -0.43, 6.45], [1.71, -4.66, 6.42], [4.7, -6.84, 8.49], [7.68, -6.79, 8.44], [7.67, -2.59, 8.52], [10.72, -6.8, 8.5], [10.7, -2.54, 8.49], [13.67, -6.78, 8.51], [13.67, -2.52, 8.52], [1.76, -6.75, 8.52], [1.69, -2.56, 8.51], [4.56, -0.43, 11.03], [10.45, -6.68, 12.59], [7.65, -8.88, 10.57], [7.98, -4.87, 11.2], [10.48, -0.57, 11.3], [13.91, -6.22, 12.87], [13.95, -8.83, 11.36], [1.42, -4.67, 11.15], [2.1, -2.35, 12.42], [5.03, -6.81, 12.59], [7.65, -2.53, 12.44], [12.87, -3.28, 12.82], [4.62, -4.43, 10.48]], "top_of_the_easiest_route_A": [[3.05, -0.23, 0.2], [3.31, -4.6, 0.14], [6.31, -0.38, 0.15], [6.32, -4.42, 0.19], [9.28, -0.2, 0.21], [9.23, -4.55, 0.22], [12.12, -0.31, 0.22], [12.22, -4.42, 0.24], [0.27, -0.23, 0.21], [0.08, -4.5, 0.21], [0.24, -2.73, 21.72], [5.24, -2.66, 21.55], [10.26, -2.48, 21.78], [2.75, -6.89, 21.5], [7.68, -6.74, 21.75], [12.79, -6.76, 21.79], [1.25, -2.55, 22.99], [6.49, -2.48, 22.59], [11.62, -2.32, 22.66], [3.7, -6.8, 22.83], [9.06, -6.65, 22.62], [14.03, -6.82, 22.89], [3.99, -3.16, 22.41], [9.15, -2.93, 22.92], [13.97, -3.56, 22.31], [6.5, -6.99, 22.83], [11.67, -7.21, 22.92], [1.38, -7.52, 21.98], [4.18, -7.83, 24.22], [4.09, -3.41, 24.14], [7.1, -7.71, 24.37], [7.38, -3.42, 23.81], [10.08, -7.59, 23.8], [10.66, -2.52, 0.08], [13.04, -7.75, 24.34], [12.87, -3.31, 23.64], [0.79, -7.56, 23.6], [1.73, -2.67, 0.03], [3.23, -6.79, 2.2], [3.2, -2.56, 2.16], [6.18, -6.79, 2.16], [6.18, -2.54, 2.18], [9.18, -6.77, 2.2], [9.18, -2.54, 2.18], [12.18, -6.78, 2.18], [12.2, -2.52, 2.22], [0.2, -6.75, 2.21], [0.23, -2.55, 2.18], [3.2, -4.66, 4.29], [3.21, -0.44, 4.29], [6.19, -4.66, 4.29], [6.18, -0.42, 4.29], [9.17, -4.65, 4.28], [9.18, -0.42, 4.28], [12.18, -4.65, 4.28], [12.19, -0.42, 4.31], [0.22, -4.66, 4.31], [0.2, -0.41, 4.31], [3.2, -2.54, 6.38], [3.19, -6.78, 6.36], [6.19, -2.54, 6.36], [6.18, -6.77, 6.39], [9.17, -2.52, 6.29], [9.19, -6.78, 6.3], [12.19, -2.54, 6.32], [12.19, -6.77, 6.37], [0.2, -2.54, 6.39], [0.2, -6.78, 6.39], [3.16, -0.42, 8.51], [3.19, -4.66, 8.45], [6.24, -0.39, 8.48], [6.2, -4.62, 8.53], [9.2, -0.57, 8.5], [9.26, -4.43, 8.34], [12.17, -0.42, 8.53], [12.13, -4.59, 8.39], [0.21, -0.41, 8.5], [0.15, -4.63, 8.52], [3.16, -6.75, 10.56], [3.14, -2.69, 10.45], [6.13, -6.71, 10.51], [6.2, -2.39, 10.56], [8.81, -7.36, 10.85], [9.22, -2.8, 10.51], [11.96, -7.3, 10.58], [12.07, -2.64, 10.58], [0.23, -6.77, 10.5], [0.05, -2.71, 10.74], [1.86, -4.25, 13.04], [7.43, -4.37, 12.95], [12.89, -4.73, 13.7], [4.51, -8.52, 13.01], [10.17, -8.6, 13.17], [13.9, -8.17, 13.12], [2.77, -1.78, 14.01], [8.13, -1.7, 13.9], [13.01, -1.98, 13.92], [5.43, -5.9, 13.86], [10.64, -6.02, 14.06], [0.27, -6.05, 14.06], [3.79, -0.62, 14.4], [9.15, -9.05, 14.4], [13.66, -0.63, 14.49], [6.52, -4.82, 14.27], [11.62, -4.96, 14.73], [1.25, -4.87, 14.46], [0.48, -3.6, 15.1], [5.79, -3.5, 14.85], [10.8, -3.62, 15.11], [3.04, -7.83, 15.05], [8.33, -7.76, 14.9], [12.76, -8.1, 15.39], [4.97, -1.1, 15.4], [10.06, -1.12, 15.61], [-0.03, -1.05, 15.41], [7.56, -5.33, 15.41], [12.29, -5.55, 16.08], [2.41, -5.35, 15.49], [0.44, -2.41, 16.19], [5.52, -2.46, 16.06], [10.52, -2.52, 16.26], [2.94, -6.71, 16.2], [8.07, -6.7, 16.09], [12.81, -6.99, 16.57], [1.9, -2.18, 16.84], [6.9, -2.2, 16.87], [11.88, -2.23, 17.06], [4.39, -6.47, 16.86], [9.43, -6.45, 16.93], [14.3, -6.8, 17.11], [4.4, -3.03, 17.09], [9.38, -3.0, 17.31], [14.39, -2.85, 17.37], [6.93, -7.24, 17.1], [11.8, -7.46, 17.74], [1.92, -7.2, 17.36], [3.02, -2.74, 17.87], [7.94, -2.76, 17.98], [12.98, -2.68, 18.14], [5.52, -7.04, 17.86], [10.33, -6.95, 18.18], [0.53, -7.03, 18.17], [2.55, -4.14, 18.53], [7.46, -4.18, 18.56], [12.51, -4.03, 18.89], [5.11, -8.47, 18.48], [9.62, -8.2, 18.88], [0.19, -8.35, 19.03], [3.19, -1.65, 19.04], [8.01, -1.73, 19.23], [13.1, -1.52, 19.25], [5.68, -6.0, 19.09], [10.5, -5.73, 19.23], [0.61, -5.76, 19.17], [4.17, -9.02, 19.68], [8.77, -8.99, 19.97], [14.06, -8.96, 20.03], [6.54, -4.8, 19.73], [11.47, -4.68, 19.95], [1.67, -4.7, 19.77], [0.87, -3.47, 20.44], [5.57, -3.69, 20.34], [10.5, -3.58, 20.63], [3.37, -7.78, 20.3], [7.75, -7.98, 20.71], [13.08, -7.83, 20.64], [5.03, -1.21, 20.86], [9.79, -1.1, 21.1], [-0.2, -1.25, 21.25], [7.48, -5.37, 20.92], [12.33, -5.4, 21.12], [2.59, -5.4, 20.88], [13.33, -4.97, 10.76], [1.58, -8.96, 10.88], [10.68, -5.01, 10.67], [4.72, -4.67, 2.14], [4.7, -0.44, 2.08], [7.7, -4.66, 2.17], [7.7, -0.44, 2.17], [10.69, -4.68, 2.19], [10.68, -0.41, 2.22], [13.67, -4.65, 2.22], [13.7, -0.44, 2.15], [1.73, -4.7, 2.1], [1.7, -0.42, 2.22], [4.7, -2.54, 4.25], [4.7, -6.78, 4.27], [7.67, -2.52, 4.24], [7.68, -6.78, 4.26], [10.68, -2.52, 4.24], [10.7, -6.77, 4.26], [13.7, -2.53, 4.26], [13.66, -6.77, 4.27], [1.7, -2.54, 4.25], [1.71, -6.77, 4.26], [4.69, -0.42, 6.45], [4.71, -4.66, 6.44], [7.7, -0.38, 6.45], [7.67, -4.68, 6.43], [10.69, -0.39, 6.47], [10.69, -4.68, 6.35], [13.65, -0.42, 6.46], [13.69, -4.66, 6.42], [1.7, -0.43, 6.43], [1.68, -4.65, 6.43], [4.68, -6.77, 8.5], [4.73, -2.5, 8.48], [9.01, -6.67, 8.7], [7.65, -2.53, 8.52], [10.76, -2.46, 8.43], [13.6, -6.74, 8.53], [13.63, -2.5, 8.57], [1.7, -6.74, 8.48], [1.61, -2.54, 8.54], [4.7, -4.6, 10.64], [4.14, -0.58, 11.24], [10.48, -6.84, 12.58], [7.82, -4.92, 11.08], [10.48, -0.87, 11.46], [14.02, -6.31, 12.86], [13.92, -8.9, 11.36], [1.69, -4.77, 11.23], [1.99, -2.44, 12.61], [4.75, -6.77, 12.54], [7.87, -2.67, 12.52], [13.24, -3.24, 12.72], [6.96, -8.74, 10.96]]}, "notes_on_the_results": {"doubts": ["For S in place of Al, with one Al vacancy, at the interface: its route along [001] passes a form with an atom on another element's site, and such routes weren't sought systematically.", "For S in place of Al, with one Al vacancy, at the interface: its route along [1-10] passes a form with an atom on another element's site, and such routes weren't sought systematically."]}, "run_times": ["search for forms and paths on the learned potential PET-MAD (227 atoms): 20,650 s on 16 vCPUs (AMD EPYC).", "r²SCAN relaxations of forms, paths and saddles in the DFT code, 28 runs (227 atoms): 25 to 382 s each on one H100.", "force constants on the learned potential PET-MAD, from which DFT's optimiser starts, 26 runs (227 atoms): 70 to 947 s each on 8 vCPUs (AMD EPYC, Intel Xeon).", "search for forms and paths on the learned potential PET-MAD, 14 runs (127 to 227 atoms): 3 to 5,544 s each on 8 vCPUs (AMD EPYC, Intel Xeon).", "r²SCAN single point, with a search for lower electronic states, in the DFT code, 16 runs (127 to 432 atoms): 38 to 181 s each on one H100.", "PBEsol stresses of the perfect crystal, for its lattice, in the DFT code (2 atoms): 8 s on 16 vCPUs (AMD EPYC).", "PBEsol single point, with a search for lower electronic states, in the DFT code, 6 runs (127 to 228 atoms): 22 to 30 s each on one H100.", "RPBE stresses of the perfect crystal, for its lattice, in the DFT code (2 atoms): 8 s on 16 vCPUs (AMD EPYC).", "RPBE single point, with a search for lower electronic states, in the DFT code, 6 runs (127 to 228 atoms): 27 to 39 s each on one H100.", "r²SCAN relaxations of forms, paths and saddles in the DFT code, 4 runs (127 atoms): 466 to 2,993 s each on 8 vCPUs (AMD EPYC, Intel Xeon).", "r²SCAN single point, with a search for lower electronic states, in the DFT code (128 atoms): 322 s on 16 vCPUs (AMD EPYC).", "PBEsol single point, with a search for lower electronic states, in the DFT code (128 atoms): 115 s on 16 vCPUs (AMD EPYC).", "RPBE single point, with a search for lower electronic states, in the DFT code (128 atoms): 113 s on 16 vCPUs (AMD EPYC).", "r²SCAN relaxation (127 atoms): 83 s on 8 vCPUs (AMD EPYC).", "r²SCAN relaxation (431 atoms): 26 s on one H100."]}